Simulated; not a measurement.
{"formula": "Bi3GaS6", "space_group": "Cmc2_1", "property": "point defect", "of": {"defect": "interstitial H"}, "method": {"name": "HSE06 supercell at one k-point, with the atoms held where r²SCAN+rVV10 left them after a search in PBEsol, and corrected for its size", "program": "VASP 6.6.1, with our DFT code for the band gap and the permittivities, and pydefect 0.10.1 for the correction", "known_error": "Hydrogen's levels were 0.09 eV from measured ones on average in eight semiconductors."}, "notes": ["Charges from +1 to −1 were calculated, in a supercell of 60 atoms whose images lie 10.9 Å apart. There, at one mean-value k-point, away from Γ, VASP relaxed eleven defect structures with PBEsol, and then, with r²SCAN+rVV10, the best at each charge that the defect held. A relaxation stops, often at its first step in the second functional, once it is predicted to gain under 4 meV more in the first or 8 meV in the second, and that gain is counted. One that runs out of steps may have up to 50 meV left. The size correction (after Kumagai and Oba) uses a static permittivity of 40 to 90 by axis.", "Only its likeliest places were calculated, so a lower one may have been missed. Only the nearest neighbours are listed, so longer bonds may be left out.", "The remaining notes are on the crystal's structure and ground state.", "Without spin–orbit coupling, the gap in r²SCAN+rVV10 of a compound of Pb, Bi or Po can be far wider than the real one, as it is in PbTe and Bi₂Te₃.", "With spin–orbit coupling a gap in r²SCAN+rVV10 is usually too narrow, so it needn't be nearer the real one than the gap without."], "structure": {"cell": {"a": 10.984, "b": 13.597, "c": 6.538}, "sites": [["Bi", "4a", 0, 0.1019, 0], ["Bi", "8b", 0.1861, 0.3959, 0.0706], ["Ga", "4a", 0, 0.3022, 0.6146], ["S", "4a", 0, 0.2798, 0.2744], ["S", "4a", 0, 0.4553, 0.7572], ["S", "8b", 0.1608, 0.028, 0.2877], ["S", "8b", 0.1639, 0.2353, 0.7826]], "relaxed_in": "r²SCAN+rVV10", "starting_structure": "a calculated one from the Alexandria database"}, "values": {"host_band_gap_eV": 2.14, "stable_charges": [1, -1], "transition_levels": [{"charges": "+1/-1", "above_valence_band_eV": 1.71, "below_conduction_band_eV": 0.43}]}, "ground_state": {"method": "r²SCAN+rVV10", "program": "our DFT code", "energy_above_hull_meV_per_atom": 34, "magnetic_order": "none"}, "notes_on_the_results": {"notes": ["VASP then ran HSE06 on two of the defect's structures and on the perfect cell, with the atoms held. Those are the states that were stable in r²SCAN or might become so, and the hybrid hasn't tested any other charge. The valence-band top is the perfect cell's highest level, moved by r²SCAN's step from its k-point to the true top, and the gap of 2.1 eV is HSE06's by our DFT code. These values leave out spin–orbit coupling, which narrows the ground state's gap by 0.51 eV.", "As the Fermi level rises through the gap, the defect's charge goes from +1 to −1. (+1/−1) lies 1.71 eV above the valence-band top and 0.43 eV below the conduction-band bottom. It takes more than one electron at once (negative U), and there the charge 0 lies 0.43 eV higher by a hydrogen-like estimate.", "Counting from the valence-band top, the study from r²SCAN+rVV10's energies, in the same gap, has (+1/−1) at 1.65 eV.", "At a charge of +1, it has 1 S at 1.34 Å. At a charge of −1, it has 1 Bi at 1.87 Å, and one Bi atom has moved 0.7 Å towards it."]}, "run_times": {"this_property": ["Our DFT code, r²SCAN single point, 2 runs (20 atoms): 16 s (24 k-points) and 53 s (90 k-points) on 4 vCPUs (AMD EPYC).", "Our DFT code, r²SCAN single point with band energies, 2 runs (20 atoms, 24 k-points): 20 s (bands at 36 k-points) and 21 s (bands at 50 k-points) on 16 vCPUs (AMD EPYC).", "Our DFT code, r²SCAN single point with band energies (20 atoms, 24 k-points, bands at 7 k-points): 23 s on 4 vCPUs (AMD EPYC).", "Our DFT code, HSE06 single point with band energies (20 atoms, 36 k-points, bands at 6 k-points): 2.6 min on 32 vCPUs (Intel Xeon).", "Our DFT code, r²SCAN single point with band energies (20 atoms, 54 k-points, bands at 4 k-points): 37 s on 4 vCPUs (Intel Xeon).", "Our DFT code, r²SCAN DFPT Γ-point phonons, permittivity and Born charges with their ground state (20 atoms, 36 k-points, further k-points of its own for the field's response): 2.5 min on 16 vCPUs (Intel Xeon).", "Our DFT code, r²SCAN DFPT Γ-point phonons with their ground state (20 atoms, 120 k-points): 8.0 min on 16 vCPUs (Intel Xeon).", "pydefect, finite-size charge corrections, 13 runs: 2 to 3 s each on 4 vCPUs, summing to 27 s.", "Its runs, timed or not, include those on the perfect crystal, and the semilocal search for the defect's structures."]}}